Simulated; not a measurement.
{"formula": "TlAgZrSe3", "space_group": "P2_1/m", "property": "orbital make-up of the electronic states", "method": {"name": "r²SCAN+rVV10, with Löwdin's projections of the states", "program": "our DFT code", "known_error": "In our tests on 61 crystals, our DFT code and VASP agreed within 0.05 eV on a centre and 1 point on a share nine times in ten, but another choice of orbitals often changes a share by 10 to 60% of itself, and typically moves a centre by 0.1 eV, or by 0.3 for an early metal's d and 0.7 for a metal's p."}, "notes": ["Our DFT code projects the states on free atoms' orbitals, made orthogonal by Löwdin's method, and our own script averages over energy, so counts and shares are approximate.", "A shell's centre is the mean energy of the middle 80% of its filled states, over all its element's atoms, and its marks are the means around their 10% and 90% points. Its count includes its share of the bonds, so a formally empty shell has one too.", "Energies are from the valence-band top, and states are counted down to −12 eV, or −17 for Tl 6s, Tl 6p, Zr 4d and Se 4p. A shell may have gaps between its marks, so its centre is a mean and needn't be a level. Weight in a distant band can pull a mark far out, and the centre too.", "The shares of the highest filled and the lowest empty state are means over any states that are degenerate with them. Those within 0.3 eV can differ, since a flatter band nearby can outweigh that state.", "The rest of the states lies in shells that aren't named, such as most elements' outer s, or in no orbital, as between the atoms. Most metals' empty p shells aren't projected on, so their neighbours' counts and shares take in part of that weight.", "These states are calculated without spin–orbit coupling, which would split Se 4p and Tl 6p.", "The remaining notes are on the crystal's structure and ground state.", "r²SCAN+rVV10 puts Cu's and Ag's filled d levels too high, so such a compound's gap is typically 0.6 to 1.1 eV too narrow, and can close."], "values": {"filled_shells": {"Tl 6s": {"electrons_per_atom": 1.9, "centre_eV": -4.72, "lower_mark_eV": -6.3, "upper_mark_eV": -1.5}, "Tl 6p": {"electrons_per_atom": 1.0, "centre_eV": null, "lower_mark_eV": null, "upper_mark_eV": -1.4}, "Ag 4d": {"electrons_per_atom": 9.8, "centre_eV": -4.31, "lower_mark_eV": -5.2, "upper_mark_eV": -2.4}, "Zr 4d": {"electrons_per_atom": 2.7, "centre_eV": null, "lower_mark_eV": null, "upper_mark_eV": -1.3}, "Se 4p": {"electrons_per_atom": 4.6, "centre_eV": -2.63, "lower_mark_eV": -5.0, "upper_mark_eV": -0.9}}, "shares_within_0.3_eV_of_the_valence_band_top_percent": {"Se 4p": 73, "Ag 4d": 10, "Zr 4d": 8, "Tl 6s": 5, "Tl 6p": 1, "the rest": 2}, "shares_within_0.3_eV_of_the_conduction_band_bottom_percent": {"Zr 4d": 76, "Se 4p": 13, "Tl 6p": 2, "Ag 4d": 1, "the rest": 8}, "shares_of_the_highest_filled_state_percent": {"Se 4p": 80, "Tl 6s": 14, "Ag 4d": 3, "Zr 4d": 1, "Tl 6p": 1, "the rest": 2}, "shares_of_the_lowest_empty_state_percent": {"Zr 4d": 72, "Se 4p": 15, "Tl 6p": 3, "Ag 4d": 1, "the rest": 9}}, "structure": {"cell": {"a": 8.072, "b": 3.931, "c": 10.088, "beta": 108.96}, "sites": [["Tl", "2e", 0.2365, 0.25, 0.2008], ["Ag", "2e", 0.4348, 0.25, 0.8938], ["Zr", "2e", 0.8061, 0.25, 0.3409], ["Se", "2e", 0.4108, 0.25, 0.6308], ["Se", "2e", 0.7768, 0.25, 0.0712], ["Se", "2e", 0.9464, 0.25, 0.6291]], "relaxed_in": "r²SCAN+rVV10", "starting_structure": "a calculated one from the Open Quantum Materials Database"}, "ground_state": {"method": "r²SCAN+rVV10", "program": "our DFT code", "energy_above_hull_meV_per_atom": 0, "magnetic_order": "none"}, "notes_on_the_results": {"notes": ["Part of Tl 6p lies far down, among the s bands, which pull its lower mark down to −13.0 eV, and can pull its centre too, which comes out at −4.86 eV, so neither is given as a value.", "Part of Zr 4d lies far down, among the s bands, which pull its lower mark down to −9.1 eV, and can pull its centre too, which comes out at −3.11 eV, so neither is given as a value."]}, "run_times": {"this_property": ["Our DFT code, r²SCAN+rVV10 single point with density of states (12 atoms, 96 k-points, 672-point k-mesh for the density of states): 66 s on 16 vCPUs (Intel Xeon)."]}}